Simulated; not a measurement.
{"formula": "Hf3SnO8", "space_group": "P2", "property": "point defect", "of": {"defect": "interstitial Hf"}, "method": {"name": "HSE06 supercell at one k-point, with the atoms held where r²SCAN left them after a search in PBEsol, and corrected for its size", "program": "VASP 6.6.1, with our DFT code for the band gap and the permittivities, and pydefect 0.10.1 for the correction", "known_error": "This sort of defect wasn't checked systematically, but donors' levels deeper than 0.1 eV were 0.3 eV from measured ones on average, and anion vacancies' 0.5 eV."}, "notes": ["Charges from +4 to +2 were calculated, in a supercell of 96 atoms whose images lie 11.3 Å apart. There, at one mean-value k-point, away from Γ, VASP relaxed ten defect structures with PBEsol, and then, with r²SCAN, the best at each charge that the defect held. A relaxation stops, often at its first step in the second functional, once it is predicted to gain under 4 meV more in the first or 8 meV in the second, and that gain is counted. One that runs out of steps may have up to 50 meV left. The size correction (after Kumagai and Oba) uses a static permittivity of 17 to 21 by axis.", "Where Hf has a partly filled d or f shell, its levels are less sure, since its structures and spins come from semilocal functionals, and a hybrid too can misplace such a shell.", "Only its likeliest places were calculated, so a lower one may have been missed. Only the nearest neighbours are listed, so longer bonds may be left out.", "The remaining notes are on the crystal's structure and ground state.", "The gap in r²SCAN is typically 20 to 30% too narrow, by our tests."], "caution": "Some of these results are doubtful; see the notes after them.", "values": {"host_band_gap_eV": 5.51, "stable_charges": null, "transition_levels": [{"charges": "+4/+2", "above_valence_band_eV": 2.98, "below_conduction_band_eV": 2.53}, {"charges": "+2/+1", "above_valence_band_eV": null, "below_conduction_band_eV": null}, {"charges": "+1/0", "above_valence_band_eV": null, "below_conduction_band_eV": null}]}, "structure": {"cell": {"a": 4.882, "b": 5.728, "c": 5.217, "beta": 90.51}, "sites": [["Hf", "1a", 0, 0, 0], ["Hf", "1b", 0, 0.6424, 0.5], ["Hf", "1c", 0.5, 0.4998, 0], ["Sn", "1d", 0.5, 0.1474, 0.5], ["O", "2e", 0.2208, 0.7115, 0.83], ["O", "2e", 0.231, 0.9239, 0.329], ["O", "2e", 0.2729, 0.4225, 0.3251], ["O", "2e", 0.2752, 0.2105, 0.8249]], "relaxed_in": "r²SCAN", "starting_structure": "a calculated one from the Materials Project"}, "ground_state": {"method": "r²SCAN", "program": "our DFT code", "energy_above_hull_meV_per_atom": 34, "magnetic_order": "none"}, "notes_on_the_results": {"notes": ["VASP then ran HSE06 on three of the defect's structures and on the perfect cell, with the atoms held. Those are the states that were stable in r²SCAN or might become so, with any other spin that lay lowest in PBEsol but that neither of the two could hold, and the hybrid hasn't tested any other charge. The valence-band top is the perfect cell's highest level, moved by r²SCAN's step from its k-point to the true top, and the gap of 5.5 eV is HSE06's by our DFT code. These values leave out spin–orbit coupling, which hardly changes the ground state's gap.", "The study in r²SCAN has these doubts. Whether a charge more negative than +2 is stable isn't known, since that turns on an energy that this method can't give. The hybrid ran only on its structures, so a level beside a charge of +1 and 0 isn't settled here either.", "As the Fermi level rises through the gap, the defect's charge seems to go from +4 to +2, then +1, then 0. (+4/+2) lies 2.98 eV above the valence-band top and 2.53 eV below the conduction-band bottom. It takes more than one electron at once (negative U), and there the charge +3 lies 0.28 eV higher. (+2/+1) isn't settled: at a charge of +1, its electron might trap itself in so polar a crystal, and no distortion that would trap it was calculated. (+1/0) isn't settled: at a charge of +1, its electron might trap itself in so polar a crystal, and no distortion that would trap it was calculated. It isn't known whether the defect can turn negative.", "Counting from the valence-band top, the study from r²SCAN's energies, in the same gap, has (+4/+2) at 2.99 eV; (+2/+1) not settled; (+1/0) not settled. Not all of that study's levels are settled.", "At a charge of +4, it has 6 O at 1.99 to 2.09 Å. At a charge of +2, it has 6 O at 2.01 to 2.24 Å.", "HSE06 often makes so wide a gap too narrow, by a few tenths of an eV or, in the widest, by over 2 eV, so levels may lie further from one edge or both than is given, and one just inside the true gap may be missed."]}, "run_times": {"this_property": ["Our DFT code, r²SCAN single point (12 atoms, 72 k-points): 16 s on 4 vCPUs (Intel Xeon Platinum 8488C).", "Our DFT code, HSE06 single point with band energies (12 atoms, 36 k-points, bands at 2 k-points): 48 s on 16 vCPUs (AMD EPYC).", "Our DFT code, r²SCAN single point with band energies (12 atoms, 128 k-points, bands at 4 k-points): 18 s on 4 vCPUs (Intel Xeon 6975P-C).", "Our DFT code, r²SCAN DFPT Γ-point phonons, permittivity and Born charges with their ground state (12 atoms, 72 k-points, further k-points of its own for the field's response): 28 s on 16 vCPUs (AMD EPYC).", "pydefect, finite-size charge corrections, 16 runs: 1 to 3 s each on 4 vCPUs, summing to 32 s.", "Its runs, timed or not, include those on the perfect crystal, and the semilocal search for the defect's structures."]}}